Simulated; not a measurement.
{"material": "amorphous SiO₂/largely crystalline HfO₂ with an oxide layer of 50% Be and 50% Nb, at 10.9×10¹⁴ cations/cm²", "family": "thinner and thicker dipole layers between amorphous silica and largely crystalline hafnia", "design": {"dopant": "Nb", "codopant": "Be", "share": 50, "cations": 12}, "added_cations_1e14_per_cm2": {"Be": 5.44, "Nb": 5.44}, "method": "Learned potentials made this structure. NEP89 quenched the two films, and PET-MAD relaxed them, and then, with every mass set to 25 u, melted the middle of the stack at 5000 K, held it at 3200 K for 4.5 ps, cooled it to 1400 K in 9 ps and then to 100 K, and relaxed it. r²SCAN at 500 eV (PAW, Γ point, dipole correction) then relaxed it for up to 12 steps, towards 0.12 eV/Å. Atoms tagged 0 stayed where the potentials put them, and those tagged 2 moved as one body. The undoped stacks' and crystalline oxides' values were calculated beforehand in the DFT code, with the same PAW files. A threshold shift is the vacuum step of a blank, which is the same stack with a layer of HfO₂, less this stack's. The blank's layer has as many cations as this one. What HSE06 adds to the blank is taken from a blank with eight. No cell was tested for whether bonds still join the silica to the hafnia.", "check_against_measurements": "At this dose the method failed its check. With La, Al and Y, mean shifts from the blank were 0.37 V off, where predicting no shift gives 0.29, though the three came out in the measured order. From the stack with no layer, which wasn't the check's zero, they were 0.20 V off. The measured values were interpolated or scaled from other doses, and the other elements and quantities are unchecked at this one. No measured shift was compared for Be. No measured shift was compared for Nb.", "limits": "There is no silicon channel, gate metal or fixed charge, and the layer was put at the interface by hand. The potentials have no explicit long-range electrostatics. PET-MAD's energies favour large dipoles more than r²SCAN's do, so it probably exaggerates differences between layers. The slab's free faces can set its gap. The melt's height is fixed by an assumed volume for each oxide, which the added thickness mostly repeats.", "note": "This is one small glass. Its step scatters from glass to glass by 0.6 to 1.2 V, depending on the layer, so only the mean of many is a prediction. A state's shares are as the DFT code divides it among the atoms, and another division would give other shares.", "zero_of_the_shifts": "The blank only adds HfO₂ to HfO₂, which should shift nothing, yet its vacuum step lies 0.41 ± 0.05 V from that of the stack with no layer, for an unknown cause. So the zero of these shifts is unsure by about that much, and those from the blank were mostly more negative than the measured ones. This layer's mean shift is negative from the blank and positive from the stack with no layer, so the calculation doesn't show which way it moves a threshold.", "threshold_shift_of_all_cells_V": {"mean": -0.128, "standard_error": 0.07, "cells": 126, "mean_from_the_stack_with_no_layer": 0.292}, "r2SCAN": {"vacuum_step_hafnia_less_silica_eV": -1.615, "slab_gap_eV": 3.242, "highest_filled_state_shares": {"O": 0.94, "Si": 0.04, "Hf": 0.0, "Nb": 0.0, "Be": 0.02}, "lowest_empty_state_shares": {"O": 0.31, "Si": 0.01, "Hf": 0.03, "Nb": 0.65, "Be": 0.01}, "threshold_shift_V": 0.051, "largest_force_left_eV_per_angstrom": 0.132, "dopants": {"Be": {"effective_coordination_number": 3.32, "oxygen_bond_angstrom": 1.59, "share_of_its_oxygens_on_Si": 0.61, "share_of_its_oxygens_on_Hf": 0.22}, "Nb": {"effective_coordination_number": 4.57, "oxygen_bond_angstrom": 1.925, "share_of_its_oxygens_on_Si": 0.23, "share_of_its_oxygens_on_Hf": 0.58}}, "Si_O_Si_bridges": 40, "oxygens_on_one_Si": 16, "O_O_bonds": 0}, "structure_from_the_learned_potentials": {"cell_angstrom": [10.5, 10.5, 30.0], "elements": "O O O O O O Si O O O O O Si Si O O Si O O Si O O Si Si O O O Si O Si Si O O O O O Si O O O Si O O Si Si Si O Si Si Si Si Si O O Si Si O O O O O Si O O Si O O O O O O O Hf O Hf Hf O Hf Hf Hf O Hf O O O O O O O Hf Hf O Hf Hf O O O O Hf O O O Hf O O O O Hf O O O O O Hf O O O Hf Hf Hf O Hf O O O Hf Hf O O O O O O O O O O Hf Hf O O O Hf O O Nb O O O Be O Nb Be Nb O O O O O Be Nb Be Nb O Nb O Be O O O O O Be O O O O", "tags": "110111010000111101000011111101010110011010100010111110011111100110000001211121212222122121212111212211212112111221112111122221221122122221211122111111111111111111111111111111111", "positions_angstrom": [[3.793, 4.63, 9.557], [4.794, 4.315, 13.3], [5.738, 10.232, 6.406], [7.956, 10.188, 14.275], [4.343, 8.801, 12.468], [5.24, 1.747, 10.194], [6.43, 6.566, 7.634], [0.337, 6.359, 11.992], [1.25, 0.537, 7.519], [0.655, 1.933, 5.399], [3.642, 8.702, 6.844], [6.142, 5.999, 9.156], [5.84, 4.992, 12.285], [4.66, 6.016, 9.821], [10.066, 1.334, 9.202], [3.299, 2.995, 11.672], [0.728, 7.141, 8.035], [2.273, 2.218, 9.449], [9.621, 7.134, 5.489], [8.644, 1.46, 8.374], [10.139, 5.967, 7.793], [3.02, 0.403, 5.726], [4.618, 5.952, 15.694], [1.478, 8.804, 14.681], [9.528, 8.131, 10.694], [7.061, 1.494, 12.136], [8.926, 10.257, 11.896], [0.89, 4.806, 11.989], [0.461, 9.756, 5.294], [8.213, 0.707, 12.973], [0.999, 1.764, 8.556], [4.99, 6.092, 11.403], [2.16, 6.698, 7.383], [1.1, 7.135, 9.571], [6.483, 3.869, 11.283], [4.944, 6.432, 6.92], [1.363, 0.512, 5.903], [7.725, 2.282, 9.501], [0.79, 0.577, 17.383], [7.773, 0.113, 8.147], [4.481, 0.323, 9.88], [8.379, 9.39, 5.977], [1.994, 3.06, 17.395], [7.14, 9.61, 7.034], [4.124, 10.233, 6.784], [3.674, 7.267, 7.555], [3.184, 2.653, 14.427], [10.28, 2.947, 6.384], [0.542, 7.639, 10.953], [8.564, 8.669, 11.887], [2.875, 9.505, 12.119], [6.655, 2.326, 10.747], [1.396, 4.412, 10.523], [0.056, 8.493, 7.44], [9.87, 8.713, 5.987], [3.316, 3.624, 13.185], [5.486, 9.628, 10.166], [1.688, 8.59, 11.497], [6.97, 5.724, 13.219], [2.064, 4.696, 13.082], [10.088, 3.966, 12.407], [9.252, 5.818, 6.436], [8.962, 2.128, 6.922], [7.012, 8.376, 11.911], [2.76, 3.551, 10.252], [9.746, 4.379, 5.793], [3.961, 7.389, 9.15], [6.796, 8.162, 7.698], [7.65, 5.815, 6.842], [4.055, 0.388, 8.277], [0.745, 3.134, 7.699], [3.224, 0.109, 10.975], [5.144, 6.858, 23.176], [8.667, 7.528, 21.082], [6.788, 3.295, 20.494], [10.39, 3.544, 20.64], [5.143, 2.974, 24.65], [3.327, 3.361, 20.615], [3.393, 4.27, 24.28], [5.168, 0.502, 19.424], [1.644, 2.974, 24.652], [6.895, 9.521, 24.277], [10.394, 0.491, 22.891], [6.893, 3.02, 22.695], [7.821, 3.722, 15.028], [5.146, 8.226, 24.647], [5.143, 0.166, 24.702], [8.513, 10.03, 17.267], [3.392, 3.019, 22.695], [3.259, 8.478, 20.665], [3.394, 9.52, 24.277], [4.662, 2.951, 16.841], [6.891, 4.27, 24.28], [8.541, 0.996, 18.984], [5.13, 7.068, 21.026], [1.707, 1.848, 21.071], [3.394, 0.492, 22.888], [3.416, 4.938, 15.697], [8.642, 6.856, 23.178], [10.397, 8.27, 22.691], [0.17, 3.398, 15.52], [10.008, 10.089, 19.469], [10.394, 9.518, 24.278], [1.611, 7.148, 21.051], [3.395, 5.743, 22.89], [8.699, 2.471, 17.475], [8.574, 4.608, 20.372], [1.643, 6.856, 23.175], [3.439, 1.881, 19.126], [6.616, 4.48, 18.629], [3.328, 9.937, 18.989], [8.644, 8.225, 24.648], [8.643, 0.167, 24.706], [6.806, 8.356, 20.62], [9.564, 7.341, 18.713], [1.596, 9.673, 20.875], [10.394, 3.018, 22.698], [6.676, 3.252, 16.866], [0.042, 8.241, 20.447], [3.712, 8.56, 17.45], [1.614, 4.378, 20.749], [5.145, 1.607, 23.177], [3.395, 8.269, 22.693], [1.643, 5.416, 24.703], [5.143, 5.416, 24.704], [5.007, 5.847, 19.247], [1.643, 1.606, 23.179], [8.645, 2.975, 24.652], [10.318, 4.606, 18.529], [5.446, 9.728, 17.57], [8.64, 5.416, 24.706], [6.892, 5.742, 22.89], [7.186, 10.119, 19.719], [6.897, 8.271, 22.692], [1.643, 8.224, 24.646], [6.896, 0.494, 22.889], [1.644, 0.165, 24.705], [1.604, 0.606, 19.478], [10.392, 4.27, 24.281], [0.046, 2.104, 19.191], [3.545, 7.333, 19.072], [8.526, 1.986, 20.862], [8.646, 1.607, 23.18], [10.391, 5.742, 22.892], [9.232, 1.772, 13.622], [8.481, 5.853, 18.707], [5.034, 9.567, 20.816], [5.232, 1.855, 21.026], [6.075, 5.136, 15.839], [3.621, 3.408, 15.682], [7.808, 7.886, 15.399], [0.189, 3.157, 17.435], [5.653, 8.865, 11.438], [9.456, 3.545, 14.168], [6.599, 1.313, 16.036], [1.176, 8.577, 18.388], [3.668, 4.414, 18.856], [4.718, 6.829, 17.092], [2.174, 9.824, 13.585], [4.821, 8.366, 13.926], [7.668, 6.051, 14.979], [10.351, 6.869, 13.568], [10.423, 9.477, 17.35], [6.596, 1.966, 18.822], [6.701, 10.033, 15.997], [10.434, 9.238, 15.357], [3.517, 3.103, 17.953], [5.383, 9.468, 14.881], [4.771, 6.981, 14.485], [8.347, 5.551, 16.911], [5.164, 4.457, 20.842], [9.444, 5.683, 14.356], [8.912, 8.872, 14.56], [2.46, 8.871, 15.977], [9.285, 8.066, 13.256], [6.868, 6.977, 19.096], [1.169, 7.348, 14.176]]}, "structure_after_r2SCAN": {"cell_angstrom": [10.5, 10.5, 30.0], "elements": "O O O O O O Si O O O O O Si Si O O Si O O Si O O Si Si O O O Si O Si Si O O O O O Si O O O Si O O Si Si Si O Si Si Si Si Si O O Si Si O O O O O Si O O Si O O O O O O O Hf O Hf Hf O Hf Hf Hf O Hf O O O O O O O Hf Hf O Hf Hf O O O O Hf O O O Hf O O O O Hf O O O O O Hf O O O Hf Hf Hf O Hf O O O Hf Hf O O O O O O O O O O Hf Hf O O O Hf O O Nb O O O Be O Nb Be Nb O O O O O Be Nb Be Nb O Nb O Be O O O O O Be O O O O", "tags": "110111010000111101000011111101010110011010100010111110011111100110000001211121212222122121212111212211212112111221112111122221221122122221211122111111111111111111111111111111111", "positions_angstrom": [[3.807, 4.659, 9.577], [4.889, 4.445, 13.251], [5.738, 10.232, 6.406], [7.801, 10.565, 14.248], [4.516, 9.231, 12.625], [5.2, 1.929, 10.063], [6.43, 6.566, 7.634], [0.426, 6.659, 12.034], [1.25, 0.537, 7.519], [0.655, 1.933, 5.399], [3.642, 8.702, 6.844], [6.142, 5.999, 9.156], [5.901, 5.136, 12.211], [4.662, 6.047, 9.819], [10.064, 1.324, 9.196], [3.253, 3.11, 11.719], [0.728, 7.141, 8.035], [2.225, 2.289, 9.488], [9.621, 7.134, 5.489], [8.644, 1.46, 8.374], [10.139, 5.967, 7.793], [3.02, 0.403, 5.726], [4.65, 6.469, 15.642], [1.412, 9.254, 14.713], [9.781, 8.596, 10.74], [6.913, 1.62, 12.034], [9.054, 10.695, 11.983], [0.971, 5.096, 11.982], [0.461, 9.756, 5.294], [8.121, 1.071, 12.951], [0.999, 1.764, 8.556], [4.99, 6.224, 11.388], [2.16, 6.698, 7.383], [1.092, 7.244, 9.573], [6.506, 4.016, 11.18], [4.944, 6.432, 6.92], [1.363, 0.512, 5.903], [7.73, 2.34, 9.454], [0.706, 1.288, 17.331], [7.773, 0.113, 8.147], [4.5, 0.457, 9.851], [8.379, 9.39, 5.977], [1.923, 3.768, 17.435], [7.14, 9.61, 7.034], [4.124, 10.233, 6.784], [3.674, 7.267, 7.555], [3.186, 3.024, 14.508], [10.28, 2.947, 6.384], [0.713, 7.89, 10.958], [8.751, 9.094, 11.888], [2.995, 9.749, 12.158], [6.614, 2.473, 10.642], [1.412, 4.578, 10.527], [0.056, 8.493, 7.44], [9.87, 8.713, 5.987], [3.362, 3.856, 13.171], [5.515, 9.784, 10.176], [2.009, 8.649, 11.486], [7.066, 5.893, 13.059], [2.2, 5.019, 13.013], [10.171, 4.276, 12.441], [9.252, 5.818, 6.436], [8.962, 2.128, 6.922], [7.203, 8.758, 11.886], [2.726, 3.631, 10.276], [9.746, 4.379, 5.793], [3.961, 7.389, 9.15], [6.796, 8.162, 7.698], [7.65, 5.815, 6.842], [4.055, 0.388, 8.277], [0.745, 3.134, 7.699], [3.273, 0.314, 10.971], [5.052, 7.811, 23.11], [8.567, 8.404, 21.026], [6.695, 4.165, 20.462], [10.377, 4.38, 20.559], [5.051, 3.927, 24.583], [3.248, 4.262, 20.562], [3.301, 5.223, 24.213], [5.079, 1.344, 19.37], [1.552, 3.927, 24.585], [6.803, 10.474, 24.21], [10.302, 1.444, 22.824], [6.801, 3.973, 22.628], [7.799, 4.277, 15.102], [5.054, 9.179, 24.581], [5.051, 1.119, 24.635], [8.412, 10.653, 17.15], [3.3, 3.972, 22.628], [3.182, 9.326, 20.513], [3.302, 10.473, 24.21], [4.617, 3.537, 16.878], [6.799, 5.223, 24.213], [8.487, 1.797, 19.064], [5.022, 7.951, 20.952], [1.592, 2.785, 20.991], [3.302, 1.445, 22.821], [3.453, 5.461, 15.55], [8.55, 7.809, 23.111], [10.305, 9.223, 22.624], [0.143, 3.785, 15.461], [9.878, 10.842, 19.384], [10.302, 10.471, 24.212], [1.555, 8.047, 20.979], [3.303, 6.696, 22.824], [8.649, 3.127, 17.465], [8.524, 5.434, 20.315], [1.551, 7.809, 23.108], [3.381, 2.702, 19.157], [6.56, 5.262, 18.603], [3.277, 10.77, 18.746], [8.552, 9.178, 24.582], [8.551, 1.12, 24.64], [6.713, 9.182, 20.55], [9.451, 8.101, 18.654], [1.553, 10.576, 20.741], [10.302, 3.971, 22.631], [6.653, 3.876, 16.903], [-0.058, 9.081, 20.373], [3.93, 9.377, 17.184], [1.551, 5.304, 20.657], [5.053, 2.56, 23.11], [3.303, 9.222, 22.626], [1.551, 6.369, 24.636], [5.051, 6.369, 24.637], [4.952, 6.686, 19.159], [1.551, 2.559, 23.112], [8.553, 3.928, 24.585], [10.239, 5.333, 18.448], [5.588, 10.573, 17.669], [8.548, 6.369, 24.639], [6.8, 6.695, 22.823], [7.137, 10.959, 19.77], [6.805, 9.224, 22.625], [1.551, 9.177, 24.58], [6.804, 1.447, 22.822], [1.552, 1.118, 24.638], [1.612, 1.477, 19.36], [10.3, 5.223, 24.214], [-0.028, 2.859, 19.155], [3.63, 8.254, 18.889], [8.457, 2.841, 20.838], [8.554, 2.56, 23.114], [10.299, 6.695, 22.825], [8.927, 2.274, 13.64], [8.398, 6.589, 18.62], [4.913, 10.445, 20.747], [5.166, 2.754, 20.975], [6.051, 5.625, 15.895], [3.658, 3.922, 15.645], [7.832, 8.27, 15.292], [0.119, 3.852, 17.392], [5.796, 9.17, 11.5], [9.395, 4.013, 14.16], [6.565, 1.956, 15.917], [1.043, 9.287, 18.435], [3.64, 5.215, 18.76], [4.655, 7.454, 16.95], [2.145, 10.136, 13.518], [4.991, 8.819, 14.078], [7.549, 6.482, 14.851], [10.39, 7.243, 13.616], [10.394, 10.155, 17.33], [6.549, 2.762, 18.804], [6.764, 10.71, 16.064], [10.371, 9.76, 15.335], [3.469, 3.866, 17.931], [5.186, 9.761, 15.332], [5.174, 7.341, 14.382], [8.293, 6.171, 16.854], [5.084, 5.355, 20.797], [9.403, 6.097, 14.302], [8.883, 9.26, 14.555], [2.334, 9.492, 16.035], [9.404, 8.494, 13.272], [6.793, 7.779, 19.019], [1.158, 7.744, 14.335]]}, "run_times": ["melt and quench of 2 cells with the learned potential PET-MAD, 64 runs (177 atoms): 2,100 to 5,420 s each on 4 vCPUs (AMD EPYC, Intel Xeon).", "r²SCAN relaxation, 127 runs (177 atoms): 115 to 738 s each on 16 vCPUs (AMD EPYC, Intel Xeon).", "HSE06 single point, 4 runs (177 atoms): 435 to 541 s each on 16 vCPUs (AMD EPYC)."]}